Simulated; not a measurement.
{"formula": "Ag2CuF4", "space_group": "Cmmm", "property": "band gap", "method": {"name": "HSE06, without phonons or spin–orbit coupling", "program": "dft", "known_error": "In our tests on 44 magnetic insulators of 3d metals, HSE06 missed the measured gap, mostly an edge of absorption, by 0.7 eV on average, and was usually too wide."}, "notes": ["The least direct gap is taken within one spin.", "Coordinates of k are in the reciprocal axes of the conventional cell.", "The remaining notes are on the crystal's structure and ground state.", "Without a U, r²SCAN can turn an insulating oxide or halide with moments into a metal.", "r²SCAN can give a metal moments that are too large, or that the real one lacks, and can choose the wrong order."], "caution": "The crystal's structure or ground state is in some doubt; see the notes after the results.", "structure": {"cell": {"a": 6.416, "b": 9.578, "c": 3.021}, "sites": [["Ag", "4i", 0, 0.16, 0], ["Cu", "2c", 0.5, 0, 0.5], ["F", "4f", 0.25, 0.25, 0.5], ["F", "4g", 0.3109, 0, 0]], "relaxed_in": "r²SCAN", "starting_structure": "a calculated one from the Alexandria database"}, "values": {"band_gap_eV": 1.56, "gap_type": "indirect", "valence_top_at": "zone-boundary point k = (0, 1, 0.5)", "conduction_bottom_at": "zone-boundary point k = (0.5, 0.5, 0.5)", "least_direct_gap_eV": 1.68, "least_direct_gap_at": "zone-boundary point k = (0, 1, 0.5)", "sizes_of_the_largest_moments_within_atomic_spheres_μB": {"Cu": 0.82}}, "ground_state": {"method": "r²SCAN", "program": "dft", "energy_above_hull_meV_per_atom": 113, "band_gap_eV": 0.0, "magnetic_order": "ferromagnetic", "kind_of_order_is_decided_in_this_method": false}, "notes_on_the_results": {"notes": ["Both edges belong to the minority spin.", "The structure was relaxed as a metal's, since r²SCAN leaves it no gap.", "The remaining notes are on the crystal's structure and ground state.", "The crystal lies 113 meV per atom above another structure of this formula, one from our own calculations in space group P2_1/c.", "The magnetic order is undecided, since the lowest states are too close to rank with confidence."]}, "run_times": {"this_property": ["HSE06 single point with band energies, 2 runs (7 atoms, 150 k-points, spin-polarised): 14 s (bands at 11 k-points) and 20 s (bands at 4 k-points) on 16 vCPUs (AMD EPYC)."]}}